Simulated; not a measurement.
{"formula": "Ti2AlC", "space_group": "P6_3/mmc", "property": "sound speeds, the Debye temperature, and rough estimates of the thermal conductivity", "method": {"name": "Christoffel's equation for sound, starting from the crystal as relaxed in PBE+D3", "program": "dft", "run_in": "PBE+D3", "by_quantity": ["Debye temperature, longitudinal speed of sound, transverse speed of sound: PBE+D3, from the elastic constants"], "in_general": "The elastic constants, from strained cells in the ground state's own method, give the speeds and the Debye temperature. Cahill's model gives the conductivity of a glass, and Slack's formula a rough one for the crystal, with no scattering calculated and the anharmonicity guessed from Poisson's ratio. In our test on 51 measured crystals, with r²SCAN's elastic constants, Slack's was typically off by a factor of 2.6, either way. The ground state's own program gives the stresses. Our own scripts fit the elastic constants to them, and apply the published formulas."}, "values": {"longitudinal_sound_speed_of_a_polycrystal_in_km/s": 8.7, "shear_sound_speed_of_a_polycrystal_in_km/s": 5.46, "Debye_mean_of_the_sound_speeds_in_km/s": 6.01, "highest_sound_speed_in_any_direction_in_km/s": 8.82, "lowest_sound_speed_in_any_direction_in_km/s": 5.39, "acoustic_impedance_of_a_polycrystal_in_MRayl": 36.1, "Debye_temperature_from_the_elastic_constants_in_K": 752, "least_lattice_thermal_conductivity_at_300_K_by_Cahill's_model_in_W/(m_K)": 1.41, "lattice_thermal_conductivity_at_300_K_by_Slack's_formula_in_W/(m_K)": null}, "structure": {"cell": {"a": 3.03, "c": 13.564}, "sites": [["Ti", "4f", "1/3", "2/3", 0.5844], ["Al", "2c", "1/3", "2/3", 0.25], ["C", "2a", 0, 0, 0]], "relaxed_in": "PBE+D3", "starting_structure": "a calculated one from the Materials Project"}, "notes_on_the_results": {"notes": ["Sound, from the elastic constants by the DFT code's PBE+D3: in a polycrystal 8.70 km/s lengthwise and 5.46 in shear, from a bulk modulus of 149 GPa, a shear modulus of 124 GPa and a density of 4.15 g/cm³. Its acoustic impedance is 36.1 MRayl.", "The three waves' speeds in km/s are 8.82, 5.56 and 5.42 along a; 8.43, 5.42 and 5.42 along c. Over all directions they range from 5.39 to 8.82.", "Debye temperature: 752 K, from a mean speed of 6.01 km/s, which is over the single crystal's directions and weights the slowest waves most.", "Cahill's model gives 1.41 W/(m K) at 300 K for the conductivity that its lattice would have as a glass, which is roughly the least that it could have.", "In PBE+D3 it is a metal, whose electrons carry and scatter heat, so Slack's estimate is left out."]}, "run_times": {"this_calculation": ["PBE+D3 relaxation in a fixed cell for the elastic constants, 4 runs (8 atoms, 2,420 k-points): from 5 s (3 steps) to 27 s (5 steps) on 16 vCPUs (AMD EPYC), summing to 62 s."]}}